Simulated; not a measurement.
{"formula": "Sr2MgUO6", "space_group": "P2_1/c", "property": "point defect", "of": {"defect": "N on O's site", "site": ["O", "4e", 0.1779, 0.2122, 0.462]}, "method": {"name": "DD-RSH-CAM supercell at one k-point, with the atoms held where r²SCAN left them after a search in PBEsol, and corrected for its size", "program": "VASP 6.6.1, with our DFT code for the band gap and the permittivities, and pydefect 0.10.1 for the correction", "known_error": "Four deep acceptors' levels were 0.4 to 1.2 eV deeper than measured."}, "notes": ["Each charge's spin was chosen at a k-point that splits degenerate levels, and in PBEsol unless another came close there, so a higher one may be the true one. Only the nearest neighbours are listed, so longer bonds may be left out.", "The remaining notes are on the crystal's structure and ground state.", "Where empty 5f levels set the gap, that in r²SCAN can be far narrower than a hybrid functional's, and we haven't tested it against measurement.", "With spin–orbit coupling a gap in r²SCAN is usually too narrow, so it needn't be nearer the real one than the gap without."], "caution": "Some of these results are doubtful; see the notes after them.", "structure": {"cell": {"a": 5.789, "b": 5.823, "c": 10.009, "beta": 125.16}, "sites": [["Sr", "4e", 0.2412, 0.0332, 0.7487], ["Mg", "2a", 0, 0, 0], ["U", "2d", 0.5, 0, 0.5], ["O", "4e", 0.1779, 0.2122, 0.462], ["O", "4e", 0.2468, 0.7167, 0.4592], ["O", "4e", 0.3268, 0.0186, 0.2518]], "relaxed_in": "r²SCAN", "starting_structure": "a calculated one from the Materials Project"}, "values": {"host_band_gap_eV": 5.83, "stable_charges": [3, 2, 1, -1], "further_charges_may_be_stable": true, "transition_levels": [{"charges": "+3/+2", "above_valence_band_eV": 0.98, "below_conduction_band_eV": 4.85}, {"charges": "+2/+1", "above_valence_band_eV": 2.63, "below_conduction_band_eV": 3.19}, {"charges": "+1/-1", "above_valence_band_eV": 2.69, "below_conduction_band_eV": 3.14}]}, "ground_state": {"method": "r²SCAN", "program": "our DFT code", "energy_above_hull_meV_per_atom": 9, "magnetic_order": "none"}, "notes_on_the_results": {"notes": ["Charges from +3 to −1 were calculated, in a supercell of 80 atoms whose images lie 11.6 Å apart. There, at one mean-value k-point, away from Γ, VASP relaxed 24 defect structures with PBEsol, and then, with r²SCAN, the best at each charge that the defect held. A relaxation stops, often at its first step in the second functional, once it is predicted to gain under 4 meV more in the first or 8 meV in the second, and that gain is counted. One that runs out of steps may have up to 50 meV left. The size correction (after Kumagai and Oba) uses a static permittivity of 13.3 to 14.7 by axis. Of three sites it is on the one that is lowest at a charge of −1, by 0.03 and 0.03 eV in PBEsol. Its other charges were started only there, and on another site its levels may differ.", "VASP then ran DD-RSH-CAM on five of the defect's structures and on the perfect cell, with the atoms held. Those are the states that were stable in r²SCAN or might become so, and the hybrid hasn't tested any other charge. The valence-band top is the perfect cell's highest level, moved by r²SCAN's step from its k-point to the true top, and the gap of 5.8 eV is DD-RSH-CAM's by our DFT code. These values leave out spin–orbit coupling, which narrows the ground state's gap by 0.29 eV. DD-RSH-CAM's share of exact exchange falls from 100% at short range to 26% at long range, which is the inverse of the crystal's electronic permittivity, and is half way between at 0.3 Å. Where a band edge is made of f levels, DD-RSH-CAM's gap can be far too wide. In our tests of CeO₂ and ThO₂, whose f shells are empty, it is 5.0 and 7.3 eV, where HSE06 gives 3.6 and 6.1.", "As the Fermi level rises through the gap, the defect's charge goes from +3 to +2, then +1, then −1. (+3/+2) lies 0.98 eV above the valence-band top and 4.85 eV below the conduction-band bottom. (+2/+1) lies 2.63 eV above the valence-band top and 3.19 eV below the conduction-band bottom. (+1/−1) lies 2.69 eV above the valence-band top and 3.14 eV below the conduction-band bottom. It takes more than one electron at once, but there the charge 0 lies 0.00 eV higher, so near that a negative U isn't shown.", "Counting from the valence-band top, the study from r²SCAN's energies, in HSE06's gap of 4.0 eV, has (+3/+2) at 0.40 eV; (+2/0) at 1.35 eV; (0/−1) at 1.92 eV. That puts (+3/+2) 3.64 eV, (+2/0) 2.69 eV and (0/−1) 2.11 eV below HSE06's conduction-band bottom.", "At a charge of −1, it has 1 U at 1.98 Å and 1 Mg at 2.16 Å, where O had 1 U at 2.08 Å and 1 Mg at 2.11 Å. At a charge of +1, with two unpaired electrons and 71% of the atoms' spin on one N, it has 1 Mg at 2.13 Å, 1 U at 2.29 Å and 3 Sr at 2.74 to 2.99 Å, where O had 1 U at 2.08 Å, 1 Mg at 2.11 Å and 3 Sr at 2.55 to 2.87 Å. At a charge of +2, with one unpaired electron and 59% of the atoms' spin on one N, it has 1 O at 1.36 Å, 1 Mg at 2.16 Å and 1 U at 2.27 Å, where O had 1 U at 2.08 Å and 1 Mg at 2.11 Å, and one O atom has moved 2.0 Å towards the defect's site. At a charge of +3, it has 1 O at 1.30 Å and 1 Mg at 2.09 Å, where O had 1 U at 2.08 Å and 1 Mg at 2.11 Å (of which 1 U is now 2.38 Å away), and lies 0.5 Å off the site, and one O atom has moved 2.3 Å towards the defect's site.", "At a charge of +1, DD-RSH-CAM leaves a force of 2.0 eV/Å, net of any in the perfect cell, on an atom, so that state might gain up to some tenths of an eV by relaxing.", "Much of the conduction-band bottom lies on U, whose 5f levels r²SCAN misplaces, so the defect's levels are less sure than usual.", "In the study in r²SCAN, the last hole at a charge of +3 is bound hardly more deeply, if at all, than one that traps itself in the perfect crystal, which gains 0.44 eV with its self-interaction avoided. So it may belong or pass to the host, and that charge may not be stable."]}, "run_times": {"this_property": ["Our DFT code, r²SCAN DFPT permittivity and Born charges with their ground state (20 atoms, 60 k-points, 96-point k-mesh for the field's response in a reduced basis): 10 min on 4 vCPUs (AMD EPYC).", "Our DFT code, RPA@r²SCAN dielectric matrix at one q-point with its ground state (20 atoms, 2 k-points, 1,151 empty bands, 150 eV screening cutoff): 26 s on 16 vCPUs (AMD EPYC).", "Our DFT code, DD-RSH-CAM single point (20 atoms, 36 k-points): 1.7 min on 16 vCPUs (AMD EPYC).", "Our DFT code, DD-RSH-CAM's screened stand-in single point with band energies (20 atoms, 36 k-points, bands at 5 k-points): 3.5 min on 16 vCPUs (AMD EPYC).", "Our DFT code, r²SCAN single point (20 atoms, 36 k-points): 13 s on 4 vCPUs (AMD EPYC).", "Our DFT code, HSE06 single point with band energies (20 atoms, 36 k-points, bands at 5 k-points): 2.4 min on 16 vCPUs (AMD EPYC).", "Our DFT code, r²SCAN single point with band energies (20 atoms, 64 k-points, bands at 4 k-points): 20 s on 4 vCPUs (Intel Xeon 6975P-C).", "Our DFT code, r²SCAN DFPT Γ-point phonons, permittivity and Born charges with their ground state (20 atoms, 60 k-points, 96-point k-mesh for the field's response in a reduced basis): 82 min on 4 vCPUs (Intel Xeon Platinum 8259CL).", "pydefect, finite-size charge corrections, 30 runs: 2 to 4 s each on 4 vCPUs, summing to 66 s.", "Its runs, timed or not, include those on the perfect crystal, and the semilocal search for the defect's structures."]}}